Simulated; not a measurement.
{"formula": "Au5GaAl", "space_group": "Imma", "property": "Mössbauer parameters", "of": {"nucleus": "197Au"}, "method": {"name": "r²SCAN", "program": "dft", "known_error": "Those of linear gold(I) were 11 to 38% too small, and those of square-planar gold(III) up to 1.9 mm/s off, most of all where the measured one is near zero."}, "notes": ["Spin–orbit coupling is left out, which can move the gradients at and beside Au. In our tests it moved some heavy elements' by next to nothing, and Bi's in Bi₂Se₃ by over half."], "caution": "Some of these results are doubtful; see the notes after them.", "values": {"sites": {"Au1": {"isomer_shift_mm_per_s": null, "quadrupole_splitting_mm_per_s": -0.37, "Vzz_1e21_V_per_m2": -3.2, "asymmetry": 0.74, "Vzz_axis": "along b"}, "Au2": {"isomer_shift_mm_per_s": null, "quadrupole_splitting_mm_per_s": -1.36, "Vzz_1e21_V_per_m2": -12.8, "asymmetry": 0.22, "Vzz_axis": "at 33° to its shortest bond (to Al)"}}}, "structure": {"cell": {"a": 6.133, "b": 7.714, "c": 10.988}, "sites": [["Au", "4e", 0, 0.25, 0.053], ["Au", "16j", 0.2361, 0.0466, 0.6197], ["Ga", "4c", 0.25, 0.25, 0.25], ["Al", "4e", 0, 0.25, 0.7561]], "relaxed_in": "r²SCAN", "starting_structure": "a calculated one from the Alexandria database"}, "ground_state": {"method": "r²SCAN", "program": "dft", "energy_above_hull_meV_per_atom": 66, "magnetic_order": "none"}, "notes_on_the_results": {"notes": ["The parameters are for atoms at rest. Velocities are for the γ ray of 77.3 keV. The splitting has the sign of eQVzz, for the ground level's tabulated quadrupole moment Q of +547 mb (Stone, IAEA, INDC(NDS)-0833, 2021). A site's number counts its element's sites in the structure's order.", "At Au1 the isomer shift comes out as +0.66 mm/s.", "At Au1, a coarser mesh of k-points changes the quadrupole splitting by 0.05 mm/s.", "At Au2 the isomer shift comes out as +2.35 mm/s.", "By Löwdin's projections in the DFT code, Au1's d orbitals hold 9.69 electrons, and dxy + dx²−y² − (dxz + dyz)/2 − dz² is −0.05, with z along the axis of Vzz; Au2's d orbitals hold 9.67 electrons, and dxy + dx²−y² − (dxz + dyz)/2 − dz² is +0.03, with z along the axis of Vzz. These counts move charge from anions to cations, so they compare only between sites with like neighbours, and to about 0.03 electron. A positive imbalance makes Vzz more positive, but uneven p orbitals, which aren't counted, often outweigh it.", "The isomer shift is against a source in Pt, from the density at the nucleus by a straight line that is fitted to the measured shifts of 12 sites. It misses those by nearly a fifth of their range, so the shift isn't given as a value."]}, "run_times": {"this_property": ["r²SCAN single point with electric field gradients (14 atoms, 756 k-points): 3.0 min on 4 vCPUs (Intel Xeon).", "r²SCAN single point with electric field gradients on a coarser k-mesh as a check (14 atoms, 384 k-points): 32 s on 4 vCPUs (Intel Xeon).", "r²SCAN single point (14 atoms, 384 k-points): 27 s on 16 vCPUs (Intel Xeon).", "Together these used 21 vCPU-minutes."]}}